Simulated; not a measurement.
{"formula": "SrBiO3", "space_group": "R3", "property": "electronic permittivity and Born charges", "method": {"name": "HSE06 perturbation theory, with the ions held, on the structure from r²SCAN", "program": "dft", "known_error": "In our tests of HSE06 on 19 crystals without moments, the electronic permittivity was typically 2% from the measured one, and at worst 35% too low."}, "notes": ["The indices and the reflectance, at normal incidence, hold well below the gap and above the vibrations, and the polarisability is by Clausius and Mossotti's relation. A single permittivity is a mean over directions, and the single index and the reflectance follow from the mean electronic permittivity. The principal indices are listed lowest first, and the birefringence is their spread.", "Tensors have x along a and y in the plane of a and b, and a Born tensor is that of the atom at its site's listed position, with a row for each direction of the field. An element's sites are numbered in the structure's order.", "The structure's stability wasn't tested in HSE06.", "The values leave out spin–orbit coupling.", "The remaining notes are on the crystal's structure and ground state.", "The gap in r²SCAN is typically 20 to 30% too narrow, by our tests."], "values": {"electronic_permittivity": 4.28, "refractive_index": 2.07, "principal_refractive_indices": [1.906, 2.147, 2.147], "birefringence": 0.241, "reflectance_below_the_gap": 0.121, "electronic_polarisability_Å3_per_formula_unit": 10.2, "electronic_permittivity_tensor": [[4.61, 0, 0], [0, 4.61, 0], [0, 0, 3.63]], "born_charges_e": [{"site": "Sr1", "mean": 2.69, "tensor": [[2.6, 0.19, 0], [-0.19, 2.6, 0], [0, 0, 2.86]]}, {"site": "Sr2", "mean": 2.57, "tensor": [[2.44, 0.01, 0], [-0.01, 2.44, 0], [0, 0, 2.82]]}, {"site": "Bi1", "mean": 4.46, "tensor": [[5.03, 0, 0], [0, 5.03, 0], [0, 0, 3.32]]}, {"site": "Bi2", "mean": 4.4, "tensor": [[5.29, -0.05, 0], [0.05, 5.29, 0], [0, 0, 2.62]]}, {"site": "O1", "mean": -2.35, "tensor": [[-3.04, -0.72, 0.17], [-0.35, -2.14, -0.35], [0.51, -0.38, -1.87]]}, {"site": "O2", "mean": -2.35, "tensor": [[-3.02, 0.67, 0.21], [0.4, -2.04, 0.35], [0.13, 0.43, -2.01]]}]}, "structure": {"cell": {"a": 6.001, "c": 15.801}, "sites": [["Sr", "3a", 0, 0, 0], ["Sr", "3a", 0, 0, 0.2686], ["Bi", "3a", 0, 0, 0.4842], ["Bi", "3a", 0, 0, 0.7834], ["O", "9b", 0.0628, 0.388, 0.066], ["O", "9b", 0.068, 0.7305, 0.55]], "relaxed_in": "r²SCAN", "starting_structure": "a calculated one from the Alexandria database"}, "ground_state": {"method": "r²SCAN", "program": "dft", "energy_above_hull_meV_per_atom": 39, "magnetic_order": "none"}, "notes_on_the_results": {"notes": ["The remaining notes are on the crystal's structure and ground state.", "The crystal lies 39 meV per atom above another structure of this formula, a measured one (COD 1008815) in space group P2_1/c."]}, "run_times": {"this_property": ["HSE06 single point (10 atoms, 3×3×3 k-mesh): 10 s on 16 vCPUs (AMD EPYC).", "HSE06 DFPT permittivity and Born charges with their ground state (10 atoms, 3×3×3 k-mesh, further k-points of its own for the field's response): 31 s on 16 vCPUs (AMD EPYC).", "Together these used 11 vCPU-minutes."]}}